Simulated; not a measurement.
{"formula": "BaTaS3", "space_group": "P6_3/mmc", "property": "phonon-limited electrical resistivity", "method": {"name": "Harmonic phonons and their coupling to the electrons by linear response in PBEsol, with spin–orbit coupling, and then the Boltzmann equation, whose result our own script scales to the converged plasma energy", "program": "dft", "known_error": "In our tests on 16 heavy metals it gave 0.6 to 1.3 times the measured resistivities, and typically 0.85 times."}, "notes": ["The mesh of phonons stands for a supercell 11 Å wide. The electrons' smearing of 0.4 eV, with which the phonons were calculated, can hide a weak charge-density wave. For the sums over the Fermi surface, the phonons and their coupling were interpolated onto a much denser mesh.", "The resistivity that is given without an axis is the inverse of the conductivity's mean over directions, the mean free path is a mean too, and the plasma energy a root mean square.", "In our tests on 19 superconductors, which were without spin–orbit coupling, λ in PBEsol missed the value inferred from experiment by a factor of 1.4 on average.", "It's in PBEsol since the DFT code's linear response in r²SCAN doesn't take spin–orbit coupling."], "caution": "Some of these results are doubtful; see the notes after them.", "structure": {"cell": {"a": 6.924, "c": 5.701}, "sites": [["Ba", "2c", "1/3", "2/3", 0.25], ["Ta", "2a", 0, 0, 0], ["S", "6h", 0.8305, 0.661, 0.25]], "relaxed_in": "r²SCAN", "starting_structure": "a measured one from the Crystallography Open Database"}, "values": {"resistivity_300K_microohm_cm": 110, "resistivity_by_axis_300K_microohm_cm": {"a": 200, "c": 58}, "resistivity_rise_300K_percent_per_K": 0.36, "resistivity_77K_microohm_cm": 19, "resistivity_of_8nm_wire_along_best_of_three_axes_300K_microohm_cm": 80, "current_weighted_mean_free_path_300K_nm": 3.9, "drude_lifetime_300K_fs": 7.3, "electronic_thermal_conductivity_by_wiedemann_franz_300K_W_per_m_K": 6.7, "plasma_energy_eV": 2.5, "plasma_energy_by_axis_eV": {"a": 1.8, "c": 3.5}, "root_mean_square_fermi_speed_1e6_m_per_s": 0.45, "states_of_both_spins_at_fermi_level_per_eV_per_atom": 0.26, "electron_phonon_coupling_lambda": 0.49, "transport_electron_phonon_coupling": 0.59, "phonon_energy_below_which_half_of_the_transport_coupling_lies_meV": 17, "phonon_energy_below_which_half_of_the_resistivity_at_77K_lies_meV": 14}, "ground_state": {"method": "r²SCAN", "program": "dft", "energy_above_hull_meV_per_atom": 14, "magnetic_order": "none"}, "notes_on_the_results": {"notes": ["A separate calculation in r²SCAN, without spin–orbit coupling, found an imaginary harmonic phonon, of 3.2i meV. That instability is slight enough to be an error of the meshes or the functional, but it makes these values less sure.", "The values aren't for the structure given, but for the one to which it relaxes again in PBEsol without spin–orbit coupling, where its volume is 5.3% smaller.", "In μΩ cm, the resistivity is 1207 times the transport coupling, λ_tr, over the square of the plasma energy in eV, times 0.96 for how fully 300 K excites the phonons, and times 0.99 for the rest: the current favours the states that scatter least, and the bands change within kT of the Fermi level. The rise with temperature and the value at 77 K are by Ziman's formula, which at 77 K lay 10 to 80% above the full Boltzmann equation in our tests.", "The wire is a square one along c, the best of three directions at right angles, whose walls scatter every electron diffusely. Wires in other directions may differ: in our two tests on cubic metals, they gave up to 7% more in NiAl, and about twice as much in ReO₃.", "The mean free path isn't scaled to the converged plasma energy, and its convergence with the mesh for the Fermi surface wasn't checked. With an eighth of the points on the mesh for the Fermi surface, the resistivity comes out within 1%, and changes by up to 2% along single directions, and the wire's differs by 10%. The full mesh's density of states is within 3% of the converged one. The phonons' own mesh wasn't refined."]}, "run_times": {"this_property": ["PBEsol single point, 2 runs (10 atoms): 9 s (4×4×4 k-mesh) and 15 s (576 k-points) on 4 vCPUs (AMD EPYC).", "PBEsol relaxation (10 atoms, 252 k-points, 6 steps): 20 s on 4 vCPUs (AMD EPYC).", "PBEsol+SOC DFPT electron–phonon coupling with its ground state, Boltzmann resistivity and Eliashberg equations (10 atoms, 6×6×6 k-mesh, 2×2×2 q-mesh, 16×16×16 fine k- and q-mesh): 2.1 h on 60 vCPUs (AMD EPYC).", "Together these used 125 vCPU-hours."]}}